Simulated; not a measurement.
{"series": "GaN with 2 Li on cation sites and 2 X on cation sites, in a cell of 48 formula units, stress-free", "what_changes": "the element X", "about": "These values are gathered from the members' own records, and the series may have further members that aren't given here. A pair of members is compared in the methods that have both. The methods disagree on it if two put it in opposite orders, each by more than any stated margin, and it's otherwise too close to tell if one is within that margin. Signs are counted likewise. A percentage is null where the mean size is within the margin. Agreement between methods doesn't show that they're right.", "quantities": [{"quantity": "the rock salt phase's energy over the wurtzite phase's, in meV per formula unit", "methods_and_checks": ["DFT, from structures that the learned potential PET-MAD proposed. Each semilocal functional has its own relaxations, and any other method is a single point on those of r²SCAN+rVV10. Rock salt's cations are always quasi-random. The nearest checks against measurements follow, for r²SCAN+rVV10. The dopant's share past which rock salt is lower than wurtzite, against where it first appears in films: 33% off on 4 values (mark 25%). This missed our marks. It's 49% against 35 to 40% in AlScN, 37% against 58% in ZnMgO, and 19% against 30% in AlCrN."], "members": [{"member": "Nb", "r²SCAN+rVV10": 740.3, "r²SCAN": 794.6, "PBEsol": 706.7, "LDA": 718.9, "HSE06": 801.8}, {"member": "Ta", "r²SCAN+rVV10": 736.8, "r²SCAN": 791.5, "PBEsol": 704.7, "LDA": 717.9, "HSE06": 796.6}, {"member": "P", "r²SCAN+rVV10": 818.6, "r²SCAN": 869.3, "PBEsol": 775.2, "LDA": 792.3, "HSE06": 877.7}], "agreement": {"margin": 2.0, "all methods": {"on_each_member's_sign": {"agree": 3, "disagree": 0}, "on_each_pair's_order": {"agree": 2, "disagree": 0, "too_close_to_tell": 1}}, "r²SCAN against r²SCAN+rVV10": {"on_each_member's_sign": {"agree": 3, "disagree": 0}, "on_each_pair's_order": {"agree": 3, "disagree": 0}, "mean_difference": 53.2, "mean_absolute_difference_as_percent_of_the_mean_size": 7.0, "mean_absolute_difference_in_changes_between_members_as_percent_of_their_mean_size": 4.9}, "PBEsol against r²SCAN+rVV10": {"on_each_member's_sign": {"agree": 3, "disagree": 0}, "on_each_pair's_order": {"agree": 2, "disagree": 0, "too_close_to_tell": 1}, "mean_difference": -36.4, "mean_absolute_difference_as_percent_of_the_mean_size": 4.8, "mean_absolute_difference_in_changes_between_members_as_percent_of_their_mean_size": 13.8}, "LDA against r²SCAN+rVV10": {"on_each_member's_sign": {"agree": 3, "disagree": 0}, "on_each_pair's_order": {"agree": 2, "disagree": 0, "too_close_to_tell": 1}, "mean_difference": -22.2, "mean_absolute_difference_as_percent_of_the_mean_size": 2.9, "mean_absolute_difference_in_changes_between_members_as_percent_of_their_mean_size": 9.0}, "HSE06 against r²SCAN+rVV10": {"on_each_member's_sign": {"agree": 3, "disagree": 0}, "on_each_pair's_order": {"agree": 3, "disagree": 0}, "mean_difference": 60.1, "mean_absolute_difference_as_percent_of_the_mean_size": 7.9, "mean_absolute_difference_in_changes_between_members_as_percent_of_their_mean_size": 2.9}}}, {"quantity": "the wurtzite phase's gap, in eV", "methods_and_checks": ["DFT, from structures that the learned potential PET-MAD proposed. Each semilocal functional has its own relaxations, and any other method is a single point on those of r²SCAN+rVV10. The gap counts a defect's level. The nearest checks against measurements follow. The HSE06 gap, against AlScN, AlBN, AlYN and ZnMgO films: 12% off on 13 values (mark 10%); the changes are 39% off; 7 of 8 go the right way. This missed our marks."], "members": [{"member": "Nb", "r²SCAN+rVV10": 2.16, "r²SCAN": 2.16, "PBEsol": 1.7, "LDA": 1.86, "HSE06": 3.04}, {"member": "Ta", "r²SCAN+rVV10": 2.14, "r²SCAN": 2.13, "PBEsol": 1.67, "LDA": 1.89, "HSE06": 3.02}, {"member": "P", "r²SCAN+rVV10": 2.07, "r²SCAN": 2.06, "PBEsol": 1.6, "LDA": 1.82, "HSE06": 2.98}], "agreement": {"margin": 0.03, "all methods": {"on_each_member's_sign": {"agree": 3, "disagree": 0}, "on_each_pair's_order": {"agree": 2, "disagree": 0, "too_close_to_tell": 1}}, "r²SCAN against r²SCAN+rVV10": {"on_each_member's_sign": {"agree": 3, "disagree": 0}, "on_each_pair's_order": {"agree": 2, "disagree": 0, "too_close_to_tell": 1}, "mean_difference": -0.00667, "mean_absolute_difference_as_percent_of_the_mean_size": 0.3, "mean_absolute_difference_in_changes_between_members_as_percent_of_their_mean_size": 11.1}, "PBEsol against r²SCAN+rVV10": {"on_each_member's_sign": {"agree": 3, "disagree": 0}, "on_each_pair's_order": {"agree": 2, "disagree": 0, "too_close_to_tell": 1}, "mean_difference": -0.467, "mean_absolute_difference_as_percent_of_the_mean_size": 22.0, "mean_absolute_difference_in_changes_between_members_as_percent_of_their_mean_size": 11.1}, "LDA against r²SCAN+rVV10": {"on_each_member's_sign": {"agree": 3, "disagree": 0}, "on_each_pair's_order": {"agree": 2, "disagree": 0, "too_close_to_tell": 1}, "mean_difference": -0.267, "mean_absolute_difference_as_percent_of_the_mean_size": 12.6, "mean_absolute_difference_in_changes_between_members_as_percent_of_their_mean_size": 55.6}, "HSE06 against r²SCAN+rVV10": {"on_each_member's_sign": {"agree": 3, "disagree": 0}, "on_each_pair's_order": {"agree": 2, "disagree": 0, "too_close_to_tell": 1}, "mean_difference": 0.89, "mean_absolute_difference_as_percent_of_the_mean_size": 41.9, "mean_absolute_difference_in_changes_between_members_as_percent_of_their_mean_size": 33.3}}}, {"quantity": "the barrier to uniform reversal by the layered hexagonal structure, in meV per formula unit", "methods_and_checks": ["DFT, from structures that the learned potential PET-MAD proposed. Each semilocal functional has its own relaxations, and any other method is a single point on those of r²SCAN+rVV10. A barrier is its top over the starting state, so it leaves out the larger climb from any lower structure on the way. Barriers have no measured values. The nearest checks against measurements follow, for r²SCAN+rVV10. The steepest slope of a uniform reversal's energy against its polarisation, in stress-free cells, against alloy films' coercive fields: 4.0 times as large on 9 values (mark 50%). This missed our marks. In clamped AlScN it's 6 times. Films switch by nuclei and moving walls. That slope's relative changes, against those of coercive fields: the changes are 39% off; 12 of 14 go the right way. This met our marks."], "members": [{"member": "Nb", "r²SCAN+rVV10": 383.1, "r²SCAN": 389.4, "PBEsol": 362.9, "LDA": 375.5, "HSE06": 384.3}, {"member": "Ta", "r²SCAN+rVV10": 384.8, "r²SCAN": 391.3, "PBEsol": 365.0, "LDA": 377.8, "HSE06": 385.7}, {"member": "P", "r²SCAN+rVV10": 458.8, "r²SCAN": 461.6, "PBEsol": 434.6, "LDA": 449.4, "HSE06": 461.7}], "agreement": {"margin": 2.0, "all methods": {"on_each_member's_sign": {"agree": 3, "disagree": 0}, "on_each_pair's_order": {"agree": 2, "disagree": 0, "too_close_to_tell": 1}}, "r²SCAN against r²SCAN+rVV10": {"on_each_member's_sign": {"agree": 3, "disagree": 0}, "on_each_pair's_order": {"agree": 2, "disagree": 0, "too_close_to_tell": 1}, "mean_difference": 5.2, "mean_absolute_difference_as_percent_of_the_mean_size": 1.3, "mean_absolute_difference_in_changes_between_members_as_percent_of_their_mean_size": 4.9}, "PBEsol against r²SCAN+rVV10": {"on_each_member's_sign": {"agree": 3, "disagree": 0}, "on_each_pair's_order": {"agree": 2, "disagree": 0, "too_close_to_tell": 1}, "mean_difference": -21.4, "mean_absolute_difference_as_percent_of_the_mean_size": 5.2, "mean_absolute_difference_in_changes_between_members_as_percent_of_their_mean_size": 5.8}, "LDA against r²SCAN+rVV10": {"on_each_member's_sign": {"agree": 3, "disagree": 0}, "on_each_pair's_order": {"agree": 2, "disagree": 0, "too_close_to_tell": 1}, "mean_difference": -8.0, "mean_absolute_difference_as_percent_of_the_mean_size": 2.0, "mean_absolute_difference_in_changes_between_members_as_percent_of_their_mean_size": 3.2}, "HSE06 against r²SCAN+rVV10": {"on_each_member's_sign": {"agree": 3, "disagree": 0}, "on_each_pair's_order": {"agree": 2, "disagree": 0, "too_close_to_tell": 1}, "mean_difference": 1.67, "mean_absolute_difference_as_percent_of_the_mean_size": 0.4, "mean_absolute_difference_in_changes_between_members_as_percent_of_their_mean_size": 2.6}}}, {"quantity": "the barrier on the lowest free path found, in meV per formula unit", "methods_and_checks": ["DFT, from structures that the learned potential PET-MAD proposed. Each semilocal functional has its own relaxations, and any other method is a single point on those of r²SCAN+rVV10. A barrier is its top over the starting state, so it leaves out the larger climb from any lower structure on the way. On a free path the rows of atoms needn't reverse in step, so its barrier depends on the cell's size. The main method is r²SCAN+rVV10. The other methods have only the saddle that is highest in the main one. Barriers have no measured values. The nearest checks against measurements follow, for r²SCAN+rVV10. The steepest slope of a uniform reversal's energy against its polarisation, in stress-free cells, against alloy films' coercive fields: 4.0 times as large on 9 values (mark 50%). This missed our marks. In clamped AlScN it's 6 times. Films switch by nuclei and moving walls. That slope's relative changes, against those of coercive fields: the changes are 39% off; 12 of 14 go the right way. This met our marks."], "members": [{"member": "Nb", "r²SCAN+rVV10": 111.6, "r²SCAN": 106.0, "PBEsol": 104.6, "LDA": 111.7, "HSE06": 102.5}, {"member": "Ta", "r²SCAN+rVV10": 106.2, "r²SCAN": 99.7, "PBEsol": 99.2, "LDA": 106.5, "HSE06": 95.5}, {"member": "P", "r²SCAN+rVV10": 116.3, "r²SCAN": 110.6, "PBEsol": 109.4, "LDA": 116.6, "HSE06": 107.3}], "agreement": {"margin": 2.0, "all methods": {"on_each_member's_sign": {"agree": 3, "disagree": 0}, "on_each_pair's_order": {"agree": 3, "disagree": 0}}, "r²SCAN against r²SCAN+rVV10": {"on_each_member's_sign": {"agree": 3, "disagree": 0}, "on_each_pair's_order": {"agree": 3, "disagree": 0}, "mean_difference": -5.93, "mean_absolute_difference_as_percent_of_the_mean_size": 5.3, "mean_absolute_difference_in_changes_between_members_as_percent_of_their_mean_size": 8.9}, "PBEsol against r²SCAN+rVV10": {"on_each_member's_sign": {"agree": 3, "disagree": 0}, "on_each_pair's_order": {"agree": 3, "disagree": 0}, "mean_difference": -6.97, "mean_absolute_difference_as_percent_of_the_mean_size": 6.3, "mean_absolute_difference_in_changes_between_members_as_percent_of_their_mean_size": 1.0}, "LDA against r²SCAN+rVV10": {"on_each_member's_sign": {"agree": 3, "disagree": 0}, "on_each_pair's_order": {"agree": 3, "disagree": 0}, "mean_difference": 0.233, "mean_absolute_difference_as_percent_of_the_mean_size": 0.2, "mean_absolute_difference_in_changes_between_members_as_percent_of_their_mean_size": 2.0}, "HSE06 against r²SCAN+rVV10": {"on_each_member's_sign": {"agree": 3, "disagree": 0}, "on_each_pair's_order": {"agree": 3, "disagree": 0}, "mean_difference": -9.6, "mean_absolute_difference_as_percent_of_the_mean_size": 8.6, "mean_absolute_difference_in_changes_between_members_as_percent_of_their_mean_size": 16.8}}}, {"quantity": "the polarisation that reverses by the layered hexagonal structure, in μC/cm²", "methods_and_checks": ["DFT, from structures that the learned potential PET-MAD proposed. Each semilocal functional has its own relaxations, and any other method is a single point on those of r²SCAN+rVV10. The nearest checks against measurements follow, for r²SCAN+rVV10. The polarisation, against the remanent one of AlScN, AlBN, AlYN, AlGdN, GaScN and ZnMgO films: 7% off on 15 values (mark 10%); the changes are 37% off; 6 of 6 go the right way. This met our marks."], "members": [{"member": "Nb", "r²SCAN+rVV10": 132.2, "r²SCAN": 131.6, "PBEsol": 131.9, "LDA": 134.5}, {"member": "Ta", "r²SCAN+rVV10": 132.2, "r²SCAN": 131.6, "PBEsol": 131.8, "LDA": 134.5}, {"member": "P", "r²SCAN+rVV10": 135.5, "r²SCAN": 134.8, "PBEsol": 135.1, "LDA": 137.9}], "agreement": {"margin": 0.3, "all methods": {"on_each_member's_sign": {"agree": 3, "disagree": 0}, "on_each_pair's_order": {"agree": 2, "disagree": 0, "too_close_to_tell": 1}}, "r²SCAN against r²SCAN+rVV10": {"on_each_member's_sign": {"agree": 3, "disagree": 0}, "on_each_pair's_order": {"agree": 2, "disagree": 0, "too_close_to_tell": 1}, "mean_difference": -0.633, "mean_absolute_difference_as_percent_of_the_mean_size": 0.5, "mean_absolute_difference_in_changes_between_members_as_percent_of_their_mean_size": 3.0}, "PBEsol against r²SCAN+rVV10": {"on_each_member's_sign": {"agree": 3, "disagree": 0}, "on_each_pair's_order": {"agree": 2, "disagree": 0, "too_close_to_tell": 1}, "mean_difference": -0.367, "mean_absolute_difference_as_percent_of_the_mean_size": 0.3, "mean_absolute_difference_in_changes_between_members_as_percent_of_their_mean_size": 3.0}, "LDA against r²SCAN+rVV10": {"on_each_member's_sign": {"agree": 3, "disagree": 0}, "on_each_pair's_order": {"agree": 2, "disagree": 0, "too_close_to_tell": 1}, "mean_difference": 2.33, "mean_absolute_difference_as_percent_of_the_mean_size": 1.8, "mean_absolute_difference_in_changes_between_members_as_percent_of_their_mean_size": 3.0}}}]}